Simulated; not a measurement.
{"series": "Ions by the loss of H from GeH₄₋ₙMeₙ, in the gas", "what_changes": "the number of H ligands that Me replaces, n", "about": "These values are gathered from the members' own records, and the series may have further members that aren't given here. A pair of members is compared in the methods that have both. The methods disagree on it if two put it in opposite orders, each by more than any stated margin, and it's otherwise too close to tell if one is within that margin. Signs are counted likewise. A percentage is null where the mean size is within the margin. Agreement between methods doesn't show that they're right.", "quantities": [{"quantity": "the threshold at 0 K of dissociative attachment, with the electron on what is lost, in eV", "methods_and_checks": ["A threshold is the least energy that an electron has to bring for the parts at rest, with no barrier or resonance calculated, and a negative one means that the step gives out energy. Single points in PySCF, in a triple-zeta basis with diffuse functions (quadruple zeta for CCSD(T)), on ωB97X-D3(BJ) structures, with a shared spin–orbit shift and, unless the value is vertical, zero-point energy. A member may never have been made. Each ion has the lowest form that any start reached. Other isomers weren't searched for, and may lie lower. Thresholds of attachment aren't checked against measurements."], "members": [{"member": "e⁻ + GeH4 → GeH3 + H⁻", "ωB97M-V": 2.79, "PBE0-D3(BJ)": 2.88, "r²SCAN-D4": 2.8, "B2GP-PLYP-D3(BJ)": 3.01, "CCSD(T)": 2.88}, {"member": "e⁻ + GeH3Me → GeH2Me + H⁻", "ωB97M-V": 2.81, "PBE0-D3(BJ)": 2.88, "r²SCAN-D4": 2.8, "B2GP-PLYP-D3(BJ)": 3.03, "CCSD(T)": 2.91}, {"member": "e⁻ + GeH2Me2 → GeHMe2 + H⁻", "ωB97M-V": 2.83, "PBE0-D3(BJ)": 2.9, "r²SCAN-D4": 2.82, "B2GP-PLYP-D3(BJ)": 3.04, "CCSD(T)": 2.93}, {"member": "e⁻ + GeHMe3 → GeMe3 + H⁻", "ωB97M-V": 2.85, "PBE0-D3(BJ)": 2.91, "r²SCAN-D4": 2.83, "B2GP-PLYP-D3(BJ)": 3.06, "CCSD(T)": 2.95}], "agreement": {"margin": 0.05, "all methods": {"on_each_member's_sign": {"agree": 4, "disagree": 0}, "on_each_pair's_order": {"agree": 0, "disagree": 0, "too_close_to_tell": 6}}, "PBE0-D3(BJ) against ωB97M-V": {"on_each_member's_sign": {"agree": 4, "disagree": 0}, "on_each_pair's_order": {"agree": 0, "disagree": 0, "too_close_to_tell": 6}, "mean_difference": 0.0725, "mean_absolute_difference_as_percent_of_the_mean_size": 2.6, "mean_absolute_difference_in_changes_between_members_as_percent_of_their_mean_size": null}, "r²SCAN-D4 against ωB97M-V": {"on_each_member's_sign": {"agree": 4, "disagree": 0}, "on_each_pair's_order": {"agree": 0, "disagree": 0, "too_close_to_tell": 6}, "mean_difference": -0.0075, "mean_absolute_difference_as_percent_of_the_mean_size": 0.4, "mean_absolute_difference_in_changes_between_members_as_percent_of_their_mean_size": null}, "B2GP-PLYP-D3(BJ) against ωB97M-V": {"on_each_member's_sign": {"agree": 4, "disagree": 0}, "on_each_pair's_order": {"agree": 0, "disagree": 0, "too_close_to_tell": 6}, "mean_difference": 0.215, "mean_absolute_difference_as_percent_of_the_mean_size": 7.6, "mean_absolute_difference_in_changes_between_members_as_percent_of_their_mean_size": null}, "CCSD(T) against ωB97M-V": {"on_each_member's_sign": {"agree": 4, "disagree": 0}, "on_each_pair's_order": {"agree": 1, "disagree": 0, "too_close_to_tell": 5}, "mean_difference": 0.0975, "mean_absolute_difference_as_percent_of_the_mean_size": 3.5, "mean_absolute_difference_in_changes_between_members_as_percent_of_their_mean_size": null}}}, {"quantity": "the threshold at 0 K of dissociative ionisation, in eV", "methods_and_checks": ["A threshold is the least energy that an electron has to bring for the parts at rest, with no barrier or resonance calculated, and a negative one means that the step gives out energy. Single points in PySCF, in a triple-zeta basis with diffuse functions (quadruple zeta for CCSD(T)), on ωB97X-D3(BJ) structures, with a shared spin–orbit shift and, unless the value is vertical, zero-point energy. A member may never have been made. Each ion has the lowest form that any start reached. Other isomers weren't searched for, and may lie lower. The check that follows covers only the members that are marked as within it. On 16 measured thresholds of dissociative ionisation (of halomethanes, three hydrides and three carbonyls), ωB97M-V is off by a mean of 0.25 eV (2.1%), which passes the limit of 3% that was set beforehand, as do its trends."], "members": [{"member": "e⁻ + GeH4 → GeH3⁺ + H + 2 e⁻", "ωB97M-V": 11.45, "PBE0-D3(BJ)": 11.47, "r²SCAN-D4": 11.63, "B2GP-PLYP-D3(BJ)": 11.42, "CCSD(T)": 11.58}, {"member": "e⁻ + GeH3Me → GeH2Me⁺ + H + 2 e⁻", "ωB97M-V": 10.81, "PBE0-D3(BJ)": 10.78, "r²SCAN-D4": 10.92, "B2GP-PLYP-D3(BJ)": 10.78, "CCSD(T)": 10.95}, {"member": "e⁻ + GeH2Me2 → GeHMe2⁺ + H + 2 e⁻", "ωB97M-V": 10.28, "PBE0-D3(BJ)": 10.22, "r²SCAN-D4": 10.34, "B2GP-PLYP-D3(BJ)": 10.25, "CCSD(T)": 10.43}, {"member": "e⁻ + GeHMe3 → GeMe3⁺ + H + 2 e⁻", "ωB97M-V": 9.85, "PBE0-D3(BJ)": 9.76, "r²SCAN-D4": 9.87, "B2GP-PLYP-D3(BJ)": 9.82, "CCSD(T)": 10.0}], "agreement": {"margin": 0.05, "all methods": {"on_each_member's_sign": {"agree": 4, "disagree": 0}, "on_each_pair's_order": {"agree": 6, "disagree": 0}}, "PBE0-D3(BJ) against ωB97M-V": {"on_each_member's_sign": {"agree": 4, "disagree": 0}, "on_each_pair's_order": {"agree": 6, "disagree": 0}, "mean_difference": -0.04, "mean_absolute_difference_as_percent_of_the_mean_size": 0.5, "mean_absolute_difference_in_changes_between_members_as_percent_of_their_mean_size": 6.8}, "r²SCAN-D4 against ωB97M-V": {"on_each_member's_sign": {"agree": 4, "disagree": 0}, "on_each_pair's_order": {"agree": 6, "disagree": 0}, "mean_difference": 0.0925, "mean_absolute_difference_as_percent_of_the_mean_size": 0.9, "mean_absolute_difference_in_changes_between_members_as_percent_of_their_mean_size": 9.9}, "B2GP-PLYP-D3(BJ) against ωB97M-V": {"on_each_member's_sign": {"agree": 4, "disagree": 0}, "on_each_pair's_order": {"agree": 6, "disagree": 0}, "mean_difference": -0.03, "mean_absolute_difference_as_percent_of_the_mean_size": 0.3, "mean_absolute_difference_in_changes_between_members_as_percent_of_their_mean_size": 0.0}, "CCSD(T) against ωB97M-V": {"on_each_member's_sign": {"agree": 4, "disagree": 0}, "on_each_pair's_order": {"agree": 6, "disagree": 0}, "mean_difference": 0.143, "mean_absolute_difference_as_percent_of_the_mean_size": 1.3, "mean_absolute_difference_in_changes_between_members_as_percent_of_their_mean_size": 1.3}}}, {"quantity": "the threshold at 0 K of dissociative attachment, with the electron on what remains, in eV", "methods_and_checks": ["A threshold is the least energy that an electron has to bring for the parts at rest, with no barrier or resonance calculated, and a negative one means that the step gives out energy. Single points in PySCF, in a triple-zeta basis with diffuse functions (quadruple zeta for CCSD(T)), on ωB97X-D3(BJ) structures, with a shared spin–orbit shift and, unless the value is vertical, zero-point energy. A member may never have been made. Each ion has the lowest form that any start reached. Other isomers weren't searched for, and may lie lower. Thresholds of attachment aren't checked against measurements."], "members": [{"member": "e⁻ + GeH4 → GeH3⁻ + H", "ωB97M-V": 1.92, "PBE0-D3(BJ)": 1.88, "r²SCAN-D4": 1.9, "B2GP-PLYP-D3(BJ)": 2.0, "CCSD(T)": 2.0}, {"member": "e⁻ + GeH3Me → GeH2Me⁻ + H", "ωB97M-V": 2.16, "PBE0-D3(BJ)": 2.14, "r²SCAN-D4": 2.14, "B2GP-PLYP-D3(BJ)": 2.21, "CCSD(T)": 2.22}, {"member": "e⁻ + GeH2Me2 → GeHMe2⁻ + H", "ωB97M-V": 2.32, "PBE0-D3(BJ)": 2.31, "r²SCAN-D4": 2.3, "B2GP-PLYP-D3(BJ)": 2.35, "CCSD(T)": 2.36}, {"member": "e⁻ + GeHMe3 → GeMe3⁻ + H", "ωB97M-V": 2.39, "PBE0-D3(BJ)": 2.39, "r²SCAN-D4": 2.38, "B2GP-PLYP-D3(BJ)": 2.41, "CCSD(T)": 2.41}], "agreement": {"margin": 0.05, "all methods": {"on_each_member's_sign": {"agree": 4, "disagree": 0}, "on_each_pair's_order": {"agree": 5, "disagree": 0, "too_close_to_tell": 1}}, "PBE0-D3(BJ) against ωB97M-V": {"on_each_member's_sign": {"agree": 4, "disagree": 0}, "on_each_pair's_order": {"agree": 6, "disagree": 0}, "mean_difference": -0.0175, "mean_absolute_difference_as_percent_of_the_mean_size": 0.8, "mean_absolute_difference_in_changes_between_members_as_percent_of_their_mean_size": 8.3}, "r²SCAN-D4 against ωB97M-V": {"on_each_member's_sign": {"agree": 4, "disagree": 0}, "on_each_pair's_order": {"agree": 6, "disagree": 0}, "mean_difference": -0.0175, "mean_absolute_difference_as_percent_of_the_mean_size": 0.8, "mean_absolute_difference_in_changes_between_members_as_percent_of_their_mean_size": 1.9}, "B2GP-PLYP-D3(BJ) against ωB97M-V": {"on_each_member's_sign": {"agree": 4, "disagree": 0}, "on_each_pair's_order": {"agree": 6, "disagree": 0}, "mean_difference": 0.045, "mean_absolute_difference_as_percent_of_the_mean_size": 2.0, "mean_absolute_difference_in_changes_between_members_as_percent_of_their_mean_size": 12.7}, "CCSD(T) against ωB97M-V": {"on_each_member's_sign": {"agree": 4, "disagree": 0}, "on_each_pair's_order": {"agree": 5, "disagree": 0, "too_close_to_tell": 1}, "mean_difference": 0.05, "mean_absolute_difference_as_percent_of_the_mean_size": 2.3, "mean_absolute_difference_in_changes_between_members_as_percent_of_their_mean_size": 12.7}}}]}